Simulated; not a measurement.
{"formula": "BaIn3Ge", "space_group": "I4mm", "property": "Bader charges", "method": {"name": "r²SCAN, with Bader's analysis of the density", "program": "our DFT code", "known_error": "In our tests on over 100 crystals, our DFT code's and VASP's mean charges of an element differed by 0.01 e in the median, and by about 0.3 e at most, in perchlorates, where our DFT code's match a calculation with all the electrons."}, "notes": ["Sites are numbered by element in the order of the structure's list, and are given only where an element's atoms differ by 0.05 e or more.", "A Bader charge is not an oxidation state: in a salt it's usually smaller, and in an alloy it also counts how the atoms share the space.", "Our own script averages the atoms' charges, and gives any maximum of the density on a bond between two like atoms of a non-metal or metalloid to those atoms.", "Electrons between the atoms, as in an electride, count as an atom's unless the density has a maximum there."], "values": {"mean_charges_e": {"Ba": 1.28, "In": -0.18, "Ge": -0.74}, "charges_of_unlike_sites_e": {"In1": -0.31, "In2": -0.11}, "mean_basin_volumes_Å3": {"Ba": 29.6, "In": 28.6, "Ge": 28.2}}, "structure": {"cell": {"a": 5.077, "c": 11.135}, "sites": [["Ba", "2a", 0, 0, 0], ["In", "2a", 0, 0, 0.3792], ["In", "4b", 0, 0.5, 0.2415], ["Ge", "2a", 0, 0, 0.6218]], "relaxed_in": "r²SCAN", "starting_structure": "a calculated one from the Alexandria database"}, "ground_state": {"method": "r²SCAN", "program": "our DFT code", "energy_above_hull_meV_per_atom": 47, "magnetic_order": "none"}, "notes_on_the_results": {"notes": ["The remaining notes are on the crystal's structure and ground state.", "The crystal's relaxation began in space group Imm2 with 5 atoms in the primitive cell, and ended within 0.03 Å of the higher symmetry of space group I4mm."]}, "run_times": {"this_property": ["Our DFT code, r²SCAN single point with Bader charges (5 atoms, 600 k-points): 16 s on 4 vCPUs (AMD EPYC)."]}}